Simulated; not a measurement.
{"formula": "SbN2Se2", "space_group": "C2/m", "property": "optical response and colour of a metal", "method": {"name": "r²SCAN+rVV10", "program": "dft", "known_error": "In our tests on 21 metals, its reflectance near 633 nm missed the measured one by 4 percentage points in the median, but by 19 to 28 in copper, TiN and AuAl₂, and in an earlier test by 38 in VN."}, "notes": ["The spectrum is that of independent particles, without local fields or spin–orbit coupling. The free electrons' damping isn't calculated, but taken as 0.1 eV. The transitions between bands are smeared by 0.1 eV, and their lifetimes, which would smooth peaks and dips, are left out.", "A reflectance is a flat surface's at normal incidence, and the colour is that of its mirror reflection in daylight. They and ε are means over polarisations. The film is free-standing and has that mean ε, and the sunlight is AM1.5G. The sphere is far smaller than the wavelength, and a value for a range is a mean over photon energy.", "Local fields would change ε most for light polarised perpendicular to its layers.", "The lowest plasmon is taken as the first energy at which ε₁ rises through zero with an ε₂ under 2, or under 5 if that zero is sharp. The strongest peak of energy loss can lie far higher."], "values": {"unscreened_plasma_energy_of_free_electrons_eV": 2.58, "least_unscreened_plasma_energy_over_polarisations_eV": 0.17, "polarisation_of_plasmon_and_onset": "in the direction in which the crystal conducts best", "lowest_plasmon_eV": 1.02, "interband_onset_eV": 1.25, "width_of_clear_window_above_plasmon_eV": 0.23, "reflectance_percent": {"450 nm": 31, "550 nm": 27, "633 nm": 26, "650 nm": 27}, "permittivity_at_633_nm": {"ε1": 7.8, "ε2": 3.5}, "interband_ε2": {"0.5 eV": 0.0, "0.75 eV": 0.0, "1 eV": 0.01, "1.25 eV": 0.68, "1.5 eV": 0.92, "2 eV": 3.2, "3 eV": 10, "5 eV": 9.3}, "colour_CIELAB": {"L*": 58, "a*": 4, "b*": -6, "C*": 7}, "sunlight_absorbed_by_an_opaque_piece_percent": 71, "daylight_through_a_10_nm_film_percent": 65, "width_of_hyperbolic_range_eV": 0.67, "absorption_of_a_small_sphere_in_water_um2_per_um3": {"400 to 700 nm": 4.9, "700 to 1350 nm": 3.4}, "mean_interband_ε2_from_800_to_2500_nm": 0.31}, "structure": {"cell": {"a": 6.636, "b": 3.824, "c": 9.994, "beta": 82.52}, "sites": [["Sb", "2a", 0, 0, 0], ["N", "4i", 0.0557, 0, 0.5359], ["Se", "4i", 0.3661, 0, 0.8322]], "relaxed_in": "r²SCAN+rVV10", "starting_structure": "a calculated one from the Alexandria database"}, "ground_state": {"method": "r²SCAN+rVV10", "program": "dft", "energy_above_hull_meV_per_atom": 59, "magnetic_order": "none"}, "notes_on_the_results": {"notes": ["The free electrons' plasma energy is 2.58 eV (3.2 along b, 3.1 along a and 0.2 perpendicular to the ab plane). The plasmon is given for light polarised in the direction in which the crystal conducts best. With the transitions between bands, the lowest plasmon lies at 1.02 eV, where that polarisation's ε₁ rises through zero and ε₂, with the free electrons' part, is 0.96.", "Up to 8 eV, the mean ε₂ of the transitions between bands has local peaks of 3.8 at 2.2 eV and 12 at 4.0 eV. For light polarised in the direction in which the crystal conducts best, the ε₂ of the transitions between bands first reaches 1 at 1.25 eV. It stays under 1 from the plasmon up to 1.25 eV, which is a clear window of 0.23 eV.", "At 633 nm, depending on the polarisation, the reflectance runs from 24 to 28%, a contrast of 3 points by the unrounded values.", "Between 0.5 and 5 eV, a small sphere of it in water absorbs with its most prominent peak at 0.88 eV, where its cross-section for each volume is 42 μm² per μm³ and ε is −3.7 + 1.5i for the polarisation that absorbs most. By 5 eV that cross-section has risen further, to 56. The sphere's plasmon needs ε₁ near −3.5 and a small ε₂.", "From 0.3 eV, the lowest energy that is looked at, to 0.97 eV the crystal is hyperbolic: ε₁ is negative for one polarisation and positive for another, and in both larger in size than ε₂. The loss matters least at 0.61 eV, where ε is −18 + 4.3i along b and 7.1 + 0.01i perpendicular to the ab plane. Its upper end is set by the negative ε₁, and just beyond it ε is −0.95 + 1.1i along b."]}, "run_times": {"this_property": ["r²SCAN+rVV10 single point with independent-particle optics (5 atoms, 484 k-points, 65 bands, k·p interpolation between the k-points): 1.8 min on 4 vCPUs (Intel Xeon)."]}}